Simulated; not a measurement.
{"formula": "RbMgCd3Sb3", "space_group": "Pmm2", "property": "Bader charges", "method": {"name": "r²SCAN+rVV10, with Bader's analysis of the density", "program": "our DFT code", "known_error": "In our tests on over 100 crystals, our DFT code's and VASP's mean charges of an element differed by 0.01 e in the median, and by about 0.3 e at most, in perchlorates, where our DFT code's match a calculation with all the electrons."}, "notes": ["Sites are numbered by element in the order of the structure's list, and are given only where an element's atoms differ by 0.05 e or more.", "A Bader charge is not an oxidation state: in a salt it's usually smaller, and in an alloy it also counts how the atoms share the space.", "Our own script averages the atoms' charges, and gives any maximum of the density on a bond between two like atoms of a non-metal or metalloid to those atoms.", "The values leave out spin–orbit coupling.", "The remaining notes are on the crystal's structure and ground state.", "The ground state's two gaps alone don't show whether spin–orbit coupling has inverted the bands.", "With spin–orbit coupling a gap in r²SCAN+rVV10 is usually too narrow, unless the bands are inverted, so it needn't be nearer the real one than the gap without."], "caution": "The crystal's structure or ground state is in some doubt; see the notes after the results.", "structure": {"cell": {"a": 4.67, "b": 4.684, "c": 11.249}, "sites": [["Rb", "1a", 0, 0, 0], ["Mg", "1c", 0.5, 0, 0.3329], ["Cd", "1b", 0, 0.5, 0.3318], ["Cd", "1b", 0, 0.5, 0.6656], ["Cd", "1c", 0.5, 0, 0.6641], ["Sb", "1a", 0, 0, 0.4951], ["Sb", "1d", 0.5, 0.5, 0.1881], ["Sb", "1d", 0.5, 0.5, 0.8125]], "relaxed_in": "r²SCAN+rVV10", "starting_structure": "a calculated one from the Open Quantum Materials Database"}, "values": {"mean_charges_e": {"Rb": 0.8, "Mg": 1.56, "Cd": 0.3, "Sb": -1.08}, "charges_of_unlike_sites_e": {"Cd1": 0.19, "Cd2": 0.35, "Cd3": 0.35, "Sb1": -1.18, "Sb2": -1.36, "Sb3": -0.7}, "mean_basin_volumes_Å3": {"Rb": 31.2, "Mg": 7.8, "Cd": 24.4, "Sb": 44.6}}, "ground_state": {"method": "r²SCAN+rVV10", "program": "our DFT code", "energy_above_hull_meV_per_atom": 5, "magnetic_order": "none"}, "notes_on_the_results": {"notes": ["The remaining notes are on the crystal's structure and ground state.", "In r²SCAN+rVV10, a gap as narrow as this crystal's is often half the real one, or less."]}, "run_times": {"this_property": ["Our DFT code, r²SCAN+rVV10 single point with Bader charges (8 atoms, 168 k-points): 46 s on 4 vCPUs (Intel Xeon)."]}}